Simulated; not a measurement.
{"formula": "Gd2Zr2O7", "space_group": "P2_1/c", "property": "effective masses", "method": {"name": "r²SCAN without spin–orbit coupling or phonons, as the bare bands' conductivity masses, averaged over each edge's carriers at 300 K", "program": "The DFT code and BoltzTraP2 26.3.1"}, "notes": ["A carrier's mass is the harmonic mean over directions.", "The distance to the next band is the least at one k-point, among the states within 0.1 eV of the edge.", "A density-of-states mass is that of one band with both spins which would hold as many carriers.", "Spin–orbit coupling on its heavy atoms can change the masses markedly.", "The moments are held in their order, which a real crystal may have lost at 300 K. Another order, even of nearly the same energy, can halve or double a heavy mass.", "Coordinates of k are in the reciprocal axes of the conventional cell.", "The remaining notes are on the crystal's structure and ground state.", "The gap in r²SCAN is typically 20 to 30% too narrow, by our tests.", "r²SCAN can choose the wrong magnetic order, or give one to a crystal that really has none."], "caution": "Some of these results are doubtful; see the notes after them.", "structure": {"cell": {"a": 7.233, "b": 6.78, "c": 12.784, "beta": 105.23}, "sites": [["Gd", "4e", 0.0299, 0.0926, 0.3591], ["Gd", "4e", 0.1795, 0.1379, 0.1111], ["Zr", "4e", 0.3071, 0.5889, 0.3884], ["Zr", "4e", 0.4414, 0.6083, 0.1066], ["O", "4e", 0.0655, 0.7366, 0.8287], ["O", "4e", 0.0873, 0.0853, 0.9212], ["O", "4e", 0.1812, 0.052, 0.5425], ["O", "4e", 0.2975, 0.1403, 0.2951], ["O", "4e", 0.3106, 0.596, 0.232], ["O", "4e", 0.4088, 0.5797, 0.5759], ["O", "4e", 0.453, 0.6592, 0.9394]], "relaxed_in": "r²SCAN", "starting_structure": "a calculated one from the Alexandria database"}, "values": {"electron_mass_mₑ": 5.1, "electron_masses_by_direction_mₑ": {"at 19° from a": 3.1, "along b": 5.9, "at 19° from the normal to the ab plane": 11}, "electron_density_of_states_mass_mₑ": 5.2, "effective_density_of_conduction_states_at_300_K_per_cm3": 3e+20, "conduction_bottom_at": "near k = (0.5, 0.29, −0.02)", "distance_to_the_next_conduction_band_of_its_spin_eV": 0.0, "distance_to_the_conduction_bottom_of_the_other_spin_eV": 0.06, "hole_mass_mₑ": 10, "hole_masses_by_direction_mₑ": {"at 7° from the normal to the bc plane": 4.9, "along b": 20, "at 7° from c": 30}, "hole_density_of_states_mass_mₑ": 10, "effective_density_of_valence_states_at_300_K_per_cm3": 8.4e+20, "valence_top_at": "near k = (0.25, 0, 0)", "distance_to_the_next_valence_band_of_its_spin_eV": 0.0, "distance_to_the_valence_top_of_the_other_spin_eV": 0.02}, "ground_state": {"method": "r²SCAN", "program": "dft", "energy_above_hull_meV_per_atom": 98, "magnetic_order": "ferrimagnetic", "kind_of_order_is_decided_in_this_method": false}, "notes_on_the_results": {"notes": ["The conduction bottom may be gadolinium's empty 4f level, as it chiefly was in 13 of the 29 crystals with Gd and a gap over 4 eV whose edges we analysed. The electrons' masses then depend strongly on where that level falls, and in one repeat a second code's was nearly three times as heavy.", "The remaining notes are on the crystal's structure and ground state.", "Another structure of this formula, one from the Materials Project in space group Fd-3m, lies 79 meV per atom below the crystal.", "The magnetic order is undecided, since the lowest states are too close to rank with confidence. Its opposed Gd moments are equal, as in an antiferromagnet, and it counts as ferrimagnetic only because no symmetry relates their sites."], "on_the_method": {"known_error": "We have no test on magnets or on bands as narrow as its electrons' and holes', whose masses depend strongly on the functional, and whose real carriers often hop as small polarons."}}, "run_times": {"this_property": ["r²SCAN single point with band energies, 11 runs (44 atoms, 72 k-points, spin-polarised): from 44 s (bands at 2 k-points) to 5.7 min (bands at 160 k-points) on 16 vCPUs (Intel Xeon), summing to 32 min.", "BoltzTraP2, band interpolation and Boltzmann transport (44 atoms, 39 bands, 485 irreducible k-points): 29 s on 4 vCPUs (AMD EPYC).", "Together these used 8.7 vCPU-hours."]}}